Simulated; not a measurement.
{"formula": "U2Np3ScP6", "space_group": "C2/m", "property": "magnetic ground state among collinear orders", "method": {"name": "r²SCAN", "program": "dft", "known_error": "On compounds of Ce, Yb and the actinides in our tests, it told rightly whether a magnet has a net moment or is an antiferromagnet in 29 of 41, and gave moments to 30 of 43 that have no magnetic order."}, "notes": ["The moments are spins alone, and a site's is that within a sphere whose radius is about 0.4 of its atom's shortest bond.", "A label such as Np1 counts that element's sites, in the structure's order.", "The values with spin–orbit coupling rest on a further run, with no atom moved and the spins started along c. All the others leave it out. A small change in an actinide's spin doesn't show that the coupling matters little.", "The polarisation is averaged over about 0.1 eV.", "A partly filled 5f shell has several states in r²SCAN, and a calculation can end in one that is up to 0.1 eV per atom above the lowest, with another gap and another ranking of the magnetic orders. In our tests, r²SCAN's volumes for metals with moments on uranium, plutonium or americium ran from 6% too small to 15% too large.", "The moments on uranium and neptunium are the spins alone, without the orbital moment, which opposes the spin and is usually as large or larger. The real moments on uranium and neptunium, and their order, may be quite different, and in many such metals they vanish.", "DFT can miss strong correlation in the 5f bands of uranium and neptunium, so the real states at the Fermi level may be quite different.", "r²SCAN can give a metal moments that are too large, or that the real one lacks, and can choose the wrong order."], "caution": "Some of these results are doubtful; see the notes after them.", "values": {"magnetic_order": "ferromagnetic", "kind_of_order_is_decided_in_this_method": true, "net_moment_μB_per_formula_unit": 17.02, "magnetisation_T": 0.72, "site_moments_μB": {"U": 2.19, "Np1": 3.56, "Np2": 3.56, "Sc": 0.05, "P1": -0.09, "P2": -0.09}, "spin_polarisation_at_fermi_level_percent": 60, "with_spin_orbit": {"sizes_of_spin_moments_μB": {"U": 1.99, "Np": 3.37}, "net_spin_moment_μB_per_formula_unit": 15.97}, "without_it_on_the_same_k_points": {"sizes_of_spin_moments_μB": {"U": 2.18, "Np": 3.56}, "net_spin_moment_μB_per_formula_unit": 16.91}, "list_of_orders": [{"order": "parallel spins", "energy_meV_per_magnetic_atom": 0}, {"order": "spins opposed in 1/4 of the Np2–U pairs at 3.97 Å, none of the Np1–U pairs at 3.97 Å and all of the Np2–Np2 pairs at 4.09 Å", "energy_meV_per_magnetic_atom": 15.1}, {"order": "spins opposed in 1/4 of the Np2–U pairs at 3.97 Å, none of the Np1–U pairs at 3.97 Å and none of the Np2–Np2 pairs at 4.09 Å", "energy_meV_per_magnetic_atom": 21}, {"order": "spins opposed in all of the Np2–U pairs at 3.97 Å, none of the Np1–U pairs at 3.97 Å and none of the Np2–Np2 pairs at 4.09 Å", "energy_meV_per_magnetic_atom": 76}, {"order": "Np opposed to U (spins opposed in all of the Np2–U pairs at 3.97 Å, all of the Np1–U pairs at 3.97 Å and none of the Np2–Np2 pairs at 4.09 Å)", "energy_meV_per_magnetic_atom": 117}]}, "structure": {"cell": {"a": 7.02, "b": 12.182, "c": 6.833, "beta": 110.1}, "sites": [["U", "4g", 0, 0.1659, 0], ["Np", "2c", 0, 0, 0.5], ["Np", "4h", 0, 0.3323, 0.5], ["Sc", "2b", 0, 0.5, 0], ["P", "4i", 0.2544, 0, 0.2421], ["P", "8j", 0.2431, 0.3367, 0.24]], "relaxed_in": "r²SCAN", "starting_structure": "a calculated one from the Alexandria database"}, "ground_state": {"method": "r²SCAN", "program": "dft", "energy_above_hull_meV_per_atom": 14}, "notes_on_the_results": {"notes": ["By their coarse meshes of k-points, the list's energies can be several meV off.", "This is the lowest state found from 27 collinear starts. The list's distances and energies, per U or Np atom, are from rougher runs with fewer k-points, on the structure relaxed from parallel spins. With the two compared states relaxed and with the full k-points, the best other state lies 7.3 meV per U or Np atom higher. The list leaves out further states, from +31 up.", "The best other state, which lay at +15.1 meV per U or Np atom in the rougher runs, has relaxed into a structure that differs from the ground state's by a strain of up to 1.8%. A start with parallel spins that is relaxed from there reaches no clearly lower form.", "Spin–orbit coupling takes the ground state's density of states at the Fermi level from 0.52 to 0.70 per eV per atom. So large a change may come from a sharp peak, and is then unreliable."]}}